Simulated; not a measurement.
{"formula": "Bi3CuO6", "space_group": "Cmc2_1", "property": "magnetic moments under pressure", "method": {"name": "r²SCAN, from cells of slightly less and more volume with the shape and atoms relaxed, at 0 K", "program": "dft", "known_error": "In our tests of r²SCAN on three strongly magnetic metals, the net moment's fall with pressure was within 12% of the measured one in two of them, but three times too small in YFe₂, and in 29 crystals whose d ln m/d ln V was 1 or more, another meta-GGA found no magnetic order in half, and typically differed by a factor of two in the rest."}, "notes": ["The values leave out spin–orbit coupling.", "The remaining notes are on the crystal's structure and ground state.", "r²SCAN binds monovalent Cu in oxides too weakly against divalent Cu and the metal, by about 0.1 eV for each Cu atom in our test against measurement. So it makes Cu₂O unstable against CuO and Cu, though the real one is stable.", "Without a U, r²SCAN can turn an insulating oxide or halide with moments into a metal.", "r²SCAN can give a metal moments that are too large, or that the real one lacks, and can choose the wrong order."], "caution": "Some of these results are doubtful; see the notes after them.", "structure": {"cell": {"a": 9.641, "b": 11.203, "c": 5.381}, "sites": [["Bi", "4a", 0, 0.1018, 0], ["Bi", "8b", 0.203, 0.3717, -0.0044], ["Cu", "4a", 0, 0.3766, 0.496], ["O", "4a", 0, 0.2826, 0.21], ["O", "4a", 0, 0.4714, 0.7921], ["O", "8b", 0.1406, 0.0251, 0.2677], ["O", "8b", 0.1639, 0.277, 0.6498]], "relaxed_in": "r²SCAN", "starting_structure": "a calculated one from the Alexandria database"}, "values": {"log_moment_slope_with_log_volume": null, "hydrostatic_bulk_modulus_GPa": 88.3}, "ground_state": {"method": "r²SCAN", "program": "dft", "energy_above_hull_meV_per_atom": 123, "magnetic_order": "ferromagnetic", "kind_of_order_is_decided_in_this_method": false}, "notes_on_the_results": {"notes": ["With 2% less and more volume (steps of 0.02 in ln V), and the shape and atoms relaxed, in the same magnetic order, the pressure changes by +1.87 and −1.67 GPa, which is a bulk modulus of 88.3 GPa. Each 1% of volume changes a by 0.32%, b by 0.35% and c by 0.33%.", "The moments are too weak for a slope, at 0.024 μB per atom. From the squeezed cell to the stretched one, the integral of the spin density's size is 0.025, 0.024 and 0.021 μB per atom.", "Its elastic constants didn't settle whether the structure is mechanically stable, and these results are for it with its symmetry kept.", "The remaining notes are on the crystal's structure and ground state.", "The magnetic order is undecided, since the lowest states are too close to rank with confidence."]}, "run_times": {"this_property": ["r²SCAN relaxation in a fixed cell, 8 runs (20 atoms, 300 k-points, spin-polarised): from 1.9 min (4 steps) to 3.5 min (6 steps) on 16 vCPUs (AMD EPYC), summing to 21 min."]}}